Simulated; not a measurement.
{"formula": "Pr2Zr2O7", "space_group": "Fd-3m", "property": "dielectric response", "method": {"name": "r²SCAN perturbation theory, at 0 K", "program": "our DFT code", "known_error": "In our tests against measurements, in r²SCAN, electronic permittivities under 5, in transition metals' compounds, were typically 10% off (4 crystals), and static ones from 20 to 40 were 16% off (20, mostly measured at room temperature); in oxides with 4f in the core, three electronic ones were within 7%."}, "notes": ["The indices and the reflectance, at normal incidence, hold well below the gap and above the vibrations, and the polarisability is by Clausius and Mossotti's relation.", "Tensors have x along a and y in the plane of a and b, and a Born tensor is that of the atom at its site's listed position, with a row for each direction of the field. An element's sites are numbered in the structure's order.", "The listed frequencies are harmonic, at Γ and transverse, with each degenerate set given once. Stability away from Γ wasn't calculated.", "The remaining notes are on the crystal's structure and ground state.", "Pr is calculated as trivalent, with its 4f electrons held in the core, so their moment and levels are left out. Its PAW file is pslibrary's, regenerated with an added f projector that was set by agreement with VASP.", "Pr's filled 4f level can really lie above the anions' bands, and narrow the gap greatly.", "The gap in r²SCAN is usually too narrow, unless a real 4f level lies inside it."], "values": {"static_permittivity": 32.4, "electronic_permittivity": 4.45, "ionic_permittivity": 27.9, "refractive_index": 2.11, "principal_refractive_indices": [2.109, 2.109, 2.109], "birefringence": 0.0, "reflectance_below_the_gap": 0.127, "electronic_polarisability_Å3_per_formula_unit": 19.9, "static_permittivity_tensor": [[32.4, 0, 0], [0, 32.4, 0], [0, 0, 32.4]], "electronic_permittivity_tensor": [[4.45, 0, 0], [0, 4.45, 0], [0, 0, 4.45]], "born_charges_e": [{"site": "Pr", "mean": 4.11, "tensor": [[4.11, 0.12, 0.12], [0.12, 4.11, 0.12], [0.12, 0.12, 4.11]]}, {"site": "Zr", "mean": 5.63, "tensor": [[5.63, -0.34, -0.34], [-0.34, 5.63, -0.34], [-0.34, -0.34, 5.63]]}, {"site": "O1", "mean": -2.82}, {"site": "O2", "mean": -2.78, "tensor": [[-2.45, 0, 0], [0, -2.94, -1.01], [0, -1.01, -2.94]]}], "infrared_active_frequencies_cm-1": [95, 125, 192, 221, 325, 385, 490], "permittivity_that_each_adds": [3.62, 7.08, 8.58, 0.26, 7.7, 0.0, 0.69], "other_optical_frequencies_cm-1": [45, 86, 132, 138, 243, 251, 283, 292, 306, 323, 361, 382, 410, 487, 533, 551, 552, 745], "highest_polar_longitudinal_frequency_cm-1": 662}, "structure": {"origin_choice": 2, "cell": {"a": 10.764}, "sites": [["Pr", "16c", 0, 0, 0], ["Zr", "16d", 0.5, 0.5, 0.5], ["O", "8a", 0.125, 0.125, 0.125], ["O", "48f", 0.4171, 0.125, 0.125]], "relaxed_in": "r²SCAN", "starting_structure": "a calculated one from the Materials Project"}, "ground_state": {"method": "r²SCAN", "program": "our DFT code", "energy_above_hull_meV_per_atom": 0, "magnetic_order_without_4f_moments": "none"}, "notes_on_the_results": {"notes": ["Of the 27.9 that the ions add to the mean permittivity, 8.58 comes from the vibration at 192 cm⁻¹ (kinetic energy 48% Zr and 44% O), 7.70 from that at 325 cm⁻¹ (53% Zr and 38% O) and 7.08 from that at 125 cm⁻¹ (80% Pr and 13% O). The lowest vibration that adds 0.1 or more is at 95 cm⁻¹ (45% Zr, 43% Pr and 12% O), and adds 3.62. The polar vibrations' mean frequency, weighted by what each adds and taken over inverse squares, is 155 cm⁻¹.", "The lowest optical vibration's kinetic energy is 99% Pr, and the highest one's 100% O.", "The structure's symmetry forbids piezoelectricity."]}, "run_times": {"this_property": ["Our DFT code, r²SCAN DFPT Γ-point phonons, permittivity and Born charges with their ground state (22 atoms, 3×3×3 k-mesh, 4×4×4 k-mesh for the field's response in a reduced basis): 3.6 min on 16 vCPUs (AMD EPYC)."]}}